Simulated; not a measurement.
{"formula": "Ca6PdBi2", "space_group": "P-62m", "property": "magnetic ground state among collinear orders", "method": {"name": "r²SCAN+rVV10", "program": "dft", "known_error": "On metals with no moment on V to Ni or in an f shell in our tests, it told rightly whether a magnet has a net moment or is an antiferromagnet in 4 of 7, gave moments to 7 of 18 that have no magnetic order, and made weak magnets' moments several times too large. Its competing phases and elements may have used any of our builds. Put on one zero, their energies agreed within 0.13 meV per atom in nine of ten, but about one magnetic run in fifty ended in another state."}, "notes": ["The moments are spins alone, and a site's is that within a sphere whose radius is about 0.4 of its atom's shortest bond.", "A label such as Ca1 counts that element's sites, in the structure's order.", "The values with spin–orbit coupling rest on a further run, with no atom moved and the spins started along c. All the others leave it out."], "caution": "Some of these results are doubtful; see the notes after them.", "values": {"magnetic_order": "ferromagnetic", "kind_of_order_is_decided_in_this_method": false, "net_moment_μB_per_formula_unit": 0.72, "magnetisation_T": 0.03, "site_moments_μB": {"Ca1": 0.05}, "spin_polarisation_at_fermi_level_percent": -71, "with_spin_orbit": {"net_spin_moment_μB_per_formula_unit": 0.53}, "without_it_on_the_same_k_points": {"net_spin_moment_μB_per_formula_unit": 0.56}, "list_of_orders": [{"order": "parallel spins", "energy_meV_per_magnetic_atom": 0}, {"order": "no moments", "energy_meV_per_magnetic_atom": 8.7}]}, "structure": {"cell": {"a": 8.398, "c": 4.525}, "sites": [["Ca", "3f", 0.4061, 0, 0], ["Ca", "3g", 0.757, 0, 0.5], ["Pd", "1a", 0, 0, 0], ["Bi", "2d", "1/3", "2/3", 0.5]], "relaxed_in": "r²SCAN+rVV10", "starting_structure": "a calculated one from the Alexandria database"}, "ground_state": {"method": "r²SCAN+rVV10", "program": "dft", "energy_above_hull_meV_per_atom": 52}, "notes_on_the_results": {"notes": ["By their coarse meshes of k-points, the list's energies can be several meV off.", "The polarisation is averaged over about 0.1 eV, and is negative since it favours the minority spin.", "The magnetic order is undecided, since a rougher run with opposed spins, which are slight within the atomic spheres, ended near or below parallel spins and wasn't followed up. The values are for the lowest of the other states. DFT often gives a metal weak moments that the real one lacks, so this one's may not be real.", "No state is clearly lower than this one, of those found from seven collinear starts. The list's distances and energies, per magnetic atom, are from rougher runs with fewer k-points, on the structure relaxed from parallel spins. With the full k-points, and relaxed only where that promised a gain, the best other state lies 8.8 meV per magnetic atom higher. Most of the moment lies outside the spheres of the atoms that count as magnetic, so these energies aren't couplings between those atoms' spins. One rougher run, whose opposed spins are slight within the atomic spheres, ended 0.1 meV per magnetic atom below parallel spins, and isn't counted among the other states. So parallel spins may lead by less or not at all. The atoms that count as magnetic here are half of the Ca."]}}